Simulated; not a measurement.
{"formula": "LuFeO3", "space_group": "Pnma", "property": "refractive index and optical absorption", "method": {"name": "r²SCAN+U by independent particles, moved to HSE06's gap, without excitons, local fields, phonons or spin–orbit coupling", "program": "dft", "known_error": "We have no test on magnets, and in our tests on 54 other crystals with direct gaps over 1.2 eV, it missed the refractive index measured below the gap by 3% on average."}, "notes": ["In a magnet one shift for all transitions is crude, and those within an ion's own shell, which colour many such crystals, are missing.", "r²SCAN puts lutetium's filled 4f level too high, so it may form the valence top here or mix into it, where a real crystal's doesn't.", "The onsets share the error of HSE06's gap. In our tests on 44 magnetic insulators of 3d metals, HSE06 missed the measured gap, mostly an edge of absorption, by 0.7 eV on average, and was usually too wide.", "Coordinates of k are in the reciprocal axes of the conventional cell.", "The remaining notes are on the crystal's structure and ground state.", "In our tests on oxides, the gap in r²SCAN with a U missed measured ones by 0.5 eV on average, and was about as often too wide as too narrow.", "r²SCAN+U can choose the wrong magnetic order, or give one to a crystal that really has none."], "values": {"refractive_index_at_long_wavelengths": 2.2, "electronic_permittivity": 4.85, "refractive_index_at_589_nm": 2.28, "refractive_index_at_589_nm_by_polarisation": {"along a": 2.31, "along b": 2.25, "along c": 2.29}, "birefringence_at_long_wavelengths": 0.053, "birefringence_at_589_nm": 0.062, "abbe_number": 19, "onset_of_direct_absorption_at_1_per_μm_eV": 3.72, "onset_above_band_gap_eV": 0.02, "onset_of_direct_absorption_at_10_per_μm_eV": 3.91, "direct_absorption_at_589_nm_per_μm": 0, "efficiency_of_an_ideal_solar_cell_0.5_μm_thick_by_direct_absorption_percent": 0.5}, "structure": {"cell": {"a": 5.553, "b": 7.588, "c": 5.204}, "sites": [["Lu", "4c", 0.0717, 0.25, 0.478], ["Fe", "4a", 0, 0, 0], ["O", "4c", 0.4519, 0.25, 0.6244], ["O", "8d", 0.1933, 0.5633, 0.6896]], "relaxed_in": "r²SCAN+U (U = 2.5 eV on Fe)", "starting_structure": "a measured one from the Crystallography Open Database"}, "measured": ["The measured optical gap is 2.06 eV, taking the gap as direct, at an unstated temperature, from a Tauc plot of absorbance, on a powder, taken here to be of the form with space group Pnma (Wang et al., Molecules, 2023).", "A measured optical gap includes the effect of vibrations, which usually narrow it, by as much as 1 eV in the widest gaps. The exciton's binding lowers it too, and only some calculations include that. It can lie above a calculated one where the gap is indirect or forbidden, or where it is read from a Tauc plot, which depends on the kind of transition that is assumed."], "ground_state": {"method": "r²SCAN+U", "program": "dft", "energy_above_hull_meV_per_atom": 0, "magnetic_order": "antiferromagnetic"}, "notes_on_the_results": {"notes": ["Every transition is moved up by 0.97 eV, which makes the least direct gap 3.70 eV, as in HSE06. That is also its band gap.", "The transition across r²SCAN+U's least direct gap, at the zone-boundary point k = (0, 0.5, 0.5), is weak: its Kane energy 2|p|²/m is 0.47 eV, as a mean over polarisations (1.2 along a, 0.20 along b and 0.02 along c). That is summed over the 2 transitions within about 0.03 eV of the lowest. The first transition at that point whose mean Kane energy is 1 eV or more lies 1.24 eV higher.", "Some polarisation reaches 1 per μm at 3.70 eV, and at 3.84 eV all of them do, a spread of 0.14 eV. By axis, it is first reached at 3.70 eV along a, 3.73 eV along b and 3.84 eV along c.", "Up to 11 eV, the mean ε₂, smoothed, has peaks of 3.8 at 4.1 eV, 7.3 at 5.1 eV, 3.3 at 6.5 eV and 5.7 at 9.3 eV."]}, "run_times": {"this_property": ["HSE06 single point with band energies (20 atoms, 32 k-points, bands at 2 k-points, spin-polarised): 68 s on 16 vCPUs (AMD EPYC).", "r²SCAN+U single point with independent-particle optics, 2 runs (20 atoms, 200 k-points, spin-polarised): 65 s (1 k-point for the optics, 70 empty bands) and 27 min (92 empty bands) on 16 vCPUs (AMD EPYC).", "Together these used 7.7 vCPU-hours."]}}